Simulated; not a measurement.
{"formula": "Ba2MgWO6", "space_group": "Fm-3m", "property": "the optical frequencies, with the atoms that move in each", "method": {"name": "lattice dynamics at Γ, starting from the crystal as relaxed in B3LYP", "program": "our DFT code", "run_in": "B3LYP", "as_run": ["Our DFT code calculated the vibrations at Γ by perturbation theory in B3LYP, for the relaxed crystal."], "in_general": "The harmonic frequencies at the zone centre of the primitive cell are calculated in the ground state's own method and magnetic order, for a metal or an insulator. They leave out the longitudinal shift, anharmonicity and the rest of the zone, so they can't show that a crystal is stable. Against 15 or more crystals' measurements, r²SCAN's and HSE06's highest frequency was typically 2 or 3% off, more if soft. Our DFT code gives the force constants, or VASP the forces on displaced atoms, from which our own scripts take them. The scripts impose the crystal's symmetry and the acoustic sum rule, and find the modes."}, "notes": ["Our DFT code calculated the vibrations at Γ by perturbation theory in B3LYP, for the relaxed crystal."], "structure": {"cell": {"a": 8.184}, "sites": [["Ba", "8c", 0.25, 0.25, 0.25], ["Mg", "4a", 0, 0, 0], ["W", "4b", 0.5, 0.5, 0.5], ["O", "24e", 0.2632, 0, 0]], "relaxed_in": "B3LYP", "starting_structure": "a measured one from the Crystallography Open Database"}, "values": {"lowest_optical_vibration_at_Γ_in_cm⁻¹": 118, "highest_vibration_at_Γ_without_the_longitudinal_shift_in_cm⁻¹": 803}, "notes_on_the_results": {"notes": ["Optical vibrations at Γ in cm⁻¹, each with the element that has the largest share of its kinetic energy: 118 (×3, 100% Ba), 127 (×3, 52% Ba), 133 (×3, 100% O), 252 (×3, 70% Mg), 266 (×3, 100% O), 321 (×3, 43% O), 442 (×3, 100% O), 525 (×2, 100% O), 575 (×3, 95% O), 803 (100% O). In a polar crystal these are the transverse frequencies.", "Each element's frequency in cm⁻¹, if one of its atoms moved in every primitive cell, all in step, with the other atoms held, as a root mean square over sites and directions: Ba 107, Mg 274, W 228 and O 420. The root mean square of all the frequencies at Γ, with the three acoustic ones as zero, is 348 cm⁻¹."]}, "run_times": {"this_calculation": ["Our DFT code, B3LYP DFPT Γ-point phonons with their ground state (10 atoms, 4×4×4 k-mesh): 2.9 min on 16 vCPUs (AMD EPYC)."]}}